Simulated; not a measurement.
{"formula": "ZnSb2H4F16", "space_group": "P-1", "property": "refractive index and optical absorption", "method": {"name": "r²SCAN+rVV10 by independent particles, moved to HSE06's gap, without excitons, local fields, phonons or spin–orbit coupling", "program": "dft", "known_error": "In our tests on 54 crystals with direct gaps over 1.2 eV, it missed the refractive index measured below the gap by 3% on average, while Abbe numbers were about a quarter too high, and absorption near the edge was often only half the measured."}, "notes": ["Local fields would lower the index and the absorption most for light polarised perpendicular to its chains. If p, d or f levels of Sb form a band edge, spin–orbit coupling mixes them, which can brighten a weak or forbidden transition, though not one that parity forbids, and can shrink the spread between polarisations.", "The onsets rest on HSE06's gap, which is too narrow in such halides, and leave out excitons, which lower a real edge and so take back part of that error. In our tests on five, that gap lay from 1.5 eV under the measured edge of absorption to 0.3 above it.", "The remaining notes are on the crystal's structure and ground state.", "The gap of a halide in r²SCAN+rVV10 is typically 25 to 35% too narrow, by our tests."], "values": {"refractive_index_at_long_wavelengths": 1.44, "electronic_permittivity": 2.06, "refractive_index_at_589_nm": 1.44, "refractive_index_at_589_nm_by_polarisation": {"at 36° from b": 1.43, "at 29° from a": 1.44, "at 18° from c": 1.46}, "birefringence_at_long_wavelengths": 0.033, "birefringence_at_589_nm": 0.034, "abbe_number": 90, "onset_of_direct_absorption_at_1_per_μm_eV": 7.66, "onset_above_band_gap_eV": 0.49, "onset_of_direct_absorption_at_10_per_μm_eV": 8.07, "direct_absorption_at_589_nm_per_μm": 0, "efficiency_of_an_ideal_solar_cell_0.5_μm_thick_by_direct_absorption_percent": 0.0}, "structure": {"cell": {"a": 4.983, "b": 5.897, "c": 8.991, "alpha": 96.24, "beta": 94.58, "gamma": 91.13}, "sites": [["Zn", "1a", 0, 0, 0], ["Sb", "2i", 0.4517, 0.6902, 0.7432], ["H", "2i", 0.028, 0.7643, 0.4632], ["H", "2i", 0.0819, 0.792, 0.2396], ["F", "2i", 0.0591, 0.1832, 0.6249], ["F", "2i", 0.1553, 0.7889, 0.1412], ["F", "2i", 0.1225, 0.6727, 0.6178], ["F", "2i", 0.2253, 0.2611, 0.1204], ["F", "2i", 0.3054, 0.9461, 0.8645], ["F", "2i", 0.3019, 0.5039, 0.8713], ["F", "2i", 0.3976, 0.5592, 0.3628], ["F", "2i", 0.405, 0.1016, 0.3727]], "relaxed_in": "r²SCAN+rVV10", "starting_structure": "a guess, made by putting other elements into another crystal's structure, and relaxing or resizing it with learned potentials"}, "ground_state": {"method": "r²SCAN+rVV10", "program": "dft", "energy_above_hull_meV_per_atom": 0, "magnetic_order": "none"}, "notes_on_the_results": {"notes": ["Every transition is moved up by 1.72 eV, which makes the least direct gap 7.21 eV, as in HSE06. The band gap in HSE06 is 7.17 eV, and without phonons nothing is absorbed between the two.", "The transition across r²SCAN+rVV10's least direct gap, at Γ, is forbidden or nearly so: its Kane energy 2|p|²/m is under 0.01 eV. The first transition at that point whose mean Kane energy is 1 eV or more lies 0.64 eV higher.", "Direct absorption that is under 1 per μm, but can still matter in a thick piece, begins at the least direct gap of 7.21 eV.", "Some polarisation reaches 1 per μm at 7.57 eV, and at 7.79 eV all of them do, a spread of 0.23 eV. The first polarisation lies at 39° from c and the last at 25° from b, 66° apart.", "Up to 14 eV, the mean ε₂, smoothed by 0.1 eV, has peaks of 1.1 at 8.8 eV, 1.2 at 12.0 eV and 1.5 at 12.6 eV."]}, "run_times": {"this_property": ["HSE06 single point with band energies (23 atoms, 24 k-points, bands at 4 k-points): 16 s on 16 vCPUs (Intel Xeon).", "r²SCAN+rVV10 single point with independent-particle optics (23 atoms, 72 k-points, 36-point k-mesh for the optics, 140 bands, k·p interpolation between the k-points): 34 s on 16 vCPUs (Intel Xeon).", "r²SCAN+rVV10 single point with independent-particle optics (23 atoms, 72 k-points, 1 k-point for the optics, 40 empty bands): 16 s on 16 vCPUs (Intel Xeon).", "Together these used 18 vCPU-minutes."]}}